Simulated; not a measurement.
{"formula": "Rb3Bi2UTe6", "space_group": "C2/m", "property": "magnetic ordering temperature, exchange couplings and magnons", "method": {"name": "r²SCAN linear response, with a classical Monte Carlo", "program": "The DFT code and UppASD 6.0.2", "known_error": "Our tests had too few crystals with such spins to give its error."}, "notes": ["These values belong to the calculated collinear order, which may well not be the real one, and another order would have others.", "The spins are turned slightly, with all the electrons free to relax, and the energy is mapped on E = −Σ J e·e over pairs of unit vectors, so a positive J favours parallel spins.", "The response is on a k-mesh of 45 points, with 252 empty bands and a smearing of 0.05 eV.", "The Curie–Weiss temperature is much rougher than an ordering temperature, and can have the wrong sign where couplings compete.", "With the same couplings, quantum spins S would have mean-field and Curie–Weiss temperatures (S + 1)/S times as large as these classical ones.", "The remaining notes are on the crystal's structure and ground state.", "A partly filled 5f shell has several states in r²SCAN, and a calculation can end in one that is up to 0.1 eV per atom above the lowest, with another gap and another ranking of the magnetic orders.", "The ground state's moments on uranium are the spins alone, without the orbital moments that spin–orbit coupling brings. The real moments on uranium, and their order, may be quite different, or they may vanish.", "With moments on an open 5f shell, the gap in r²SCAN+rVV10 was typically one to two thirds of HSE06's in our tests, both without spin–orbit coupling, which may narrow them.", "With spin–orbit coupling a gap in r²SCAN+rVV10 is usually too narrow, so it needn't be nearer the real one than the gap without.", "r²SCAN+rVV10 can choose the wrong magnetic order, or give one to a crystal that really has none."], "caution": "Some of these results are doubtful; see the notes after them.", "values": {"neel_temperature_K": null}, "structure": {"cell": {"a": 7.967, "b": 13.799, "c": 8.847, "beta": 107.47}, "sites": [["Rb", "2a", 0, 0, 0], ["Rb", "4g", 0, 0.3334, 0], ["Bi", "4h", 0, 0.1667, 0.5], ["U", "2d", 0, 0.5, 0.5], ["Te", "4i", 0.2326, 0, 0.7056], ["Te", "8j", 0.2365, 0.332, 0.7057]], "relaxed_in": "r²SCAN+rVV10", "starting_structure": "a calculated one from the Alexandria database"}, "ground_state": {"method": "r²SCAN+rVV10", "program": "dft", "energy_above_hull_meV_per_atom": 1, "magnetic_order": "antiferromagnetic"}, "notes_on_the_results": {"notes": ["Because of the f moments of U, none of the figures below is given as a value.", "In this calculation it is an insulator. Its spins are U 3.00 μB, with what they induce around them. Spin–orbit coupling is left out, and the functional describes the f moments of U badly, so what follows may be far from the truth.", "The chief couplings in meV, each with the first atom's number of such neighbours and how their spins lie: U–U −0.13 (6 at 7.97 Å, 67% opposed).", "All of one atom's couplings add up to: U +0.28 meV. In such a sum each counts as positive where it favours this order. The model fades them out between 7 and 14 Å, and each sum is of the faded ones, though the chief couplings are given whole. Pairs that the crystal's symmetry relates have different couplings in this order, which no Heisenberg model on a rigid lattice would give. The couplings are therefore averaged, and then add up to: U +0.26 meV. In the model, parallel spins lie 0.51 meV per spin above this order, with the structure held.", "Cooled in UppASD, the model ends in a spiral or canted state, 0.06 meV per spin below this order. That gain is 31.8% of the cooled state's energy. In that state the U–U pairs at 7.97 Å that are parallel in this order have a mean cosine of −0.50, and the U–U pairs at 7.97 Å that are opposed in this order have a mean cosine of −0.50. That is for the averaged couplings. With those that were calculated, a small turn lowers this order's energy markedly, so a canted state or another order may lie lower.", "In a classical Monte Carlo (UppASD) the cooled state orders at 0.51 K, against 1.4 K in mean field. That state isn't the collinear order that was calculated. Couplings from small turns may not hold so far from the calculated order, so they suggest only that turning some spins would lower it. In one direction its order has next to no stiffness, since its layers or chains are hardly coupled or since couplings cancel, and a lone layer or chain of such spins never quite orders. So the Monte Carlo's figure is only an estimate: the temperature at which the order spreads across the finite sample that was simulated, or across one of its layers. Whether and where the real crystal orders would depend on its anisotropy and on quantum fluctuations, which are left out. The Curie–Weiss temperature is −2.9 K for these classical spins.", "In our tests this response put near neighbours' couplings up to about 4 meV too far in favour of the order that it started from. With couplings as weak as these, that can decide whether the order is stable, and raise its temperature and its magnons' energies and speeds."]}, "run_times": {"this_property": ["r²SCAN single point (24 atoms, 18 k-points, spin-polarised, light settings): 30 s on 16 vCPUs (Intel Xeon).", "r²SCAN single point with exchange couplings (24 atoms, 45 k-points, spin-polarised): 55 min on 32 vCPUs (Intel Xeon).", "UppASD, classical Heisenberg Monte Carlo temperature scan with the model's ground state (2 spins and 26 couplings per cell, supercells of some thousands of spins): 6.1 min on 16 vCPUs (AMD EPYC).", "Together these used 31 vCPU-hours."]}}